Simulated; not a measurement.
{"formula": "NaSc(CN2)2", "space_group": "Pbcn", "property": "refractive index and optical absorption", "method": {"name": "r²SCAN by independent particles, moved to HSE06's gap, without excitons, local fields, phonons or spin–orbit coupling", "program": "dft", "known_error": "In our tests on 54 crystals with direct gaps over 1.2 eV, it missed the refractive index measured below the gap by 3% on average, while Abbe numbers were about a quarter too high, and absorption near the edge was often only half the measured."}, "notes": ["Local fields, which are strong in a molecule or a molecular ion, would lower the index most along its bonds, and can halve the birefringence.", "Coordinates of k are in the reciprocal axes of the conventional cell.", "The remaining notes are on the crystal's structure and ground state.", "The gap in r²SCAN is typically 20 to 30% too narrow, by our tests."], "structure": {"cell": {"a": 9.663, "b": 7.094, "c": 5.919}, "sites": [["Na", "4c", 0, 0.1203, 0.25], ["Sc", "4c", 0, 0.6223, 0.25], ["C", "8d", 0.2446, 0.3716, 0.0903], ["N", "8d", 0.1194, 0.4016, 0.0657], ["N", "8d", 0.1328, 0.1566, 0.614]], "relaxed_in": "r²SCAN", "starting_structure": "a calculated one from the Open Quantum Materials Database"}, "values": {"refractive_index_at_long_wavelengths": 1.98, "electronic_permittivity": 3.92, "refractive_index_at_589_nm": 2.05, "refractive_index_at_589_nm_by_polarisation": {"along a": 2.51, "along b": 1.78, "along c": 1.77}, "birefringence_at_long_wavelengths": 0.667, "birefringence_at_589_nm": 0.735, "abbe_number": 20, "onset_of_direct_absorption_at_1_per_μm_eV": 4.54, "onset_above_band_gap_eV": 0.13, "onset_of_direct_absorption_at_10_per_μm_eV": 4.73, "direct_absorption_at_589_nm_per_μm": 0, "efficiency_of_an_ideal_solar_cell_0.5_μm_thick_by_direct_absorption_percent": 0.0}, "ground_state": {"method": "r²SCAN", "program": "dft", "energy_above_hull_meV_per_atom": 0, "magnetic_order": "none"}, "notes_on_the_results": {"notes": ["Every transition is moved up by 0.97 eV, which makes the least direct gap 4.50 eV, as in HSE06. The band gap in HSE06 is 4.41 eV, and without phonons nothing is absorbed between the two.", "The transition across r²SCAN's least direct gap, at a point near k = (0.22, 0, 0), is weak: its Kane energy 2|p|²/m is 0.40 eV, as a mean over polarisations (0.00 along a, 0.50 along b and 0.69 along c). That is summed over the 2 transitions within about 0.03 eV of the lowest. The first transition at that point whose mean Kane energy is 1 eV or more lies 0.51 eV higher.", "Some polarisation reaches 1 per μm at 4.51 eV, and at 4.61 eV all of them do, a spread of 0.10 eV. By axis, it is first reached at 4.61 eV along a, 4.51 eV along b and 4.53 eV along c.", "Up to 12 eV, the mean ε₂, smoothed by 0.1 eV, has 5 peaks, of which the lowest in energy and the most prominent are 7.3 at 5.3 eV, 4.8 at 6.8 eV, 3.1 at 8.2 eV and 3.4 at 9.5 eV.", "The onsets share the error of HSE06's gap. In our tests on crystals other than halides to which it gave 4 to 6 eV, HSE06 missed 14 measured band gaps by 0.4 eV on average, nearly always too narrow, and 28 edges of absorption by as much, either way."]}, "run_times": {"this_property": ["HSE06 single point with band energies (32 atoms, 18 k-points, bands at 9 k-points): 57 s on 16 vCPUs (Intel Xeon).", "r²SCAN single point with independent-particle optics (32 atoms, 54 k-points, 206 bands, k·p interpolation between the k-points): 3.0 min on 4 vCPUs (Intel Xeon).", "r²SCAN single point with independent-particle optics (32 atoms, 54 k-points, 1 k-point for the optics, 73 empty bands): 54 s on 4 vCPUs (Intel Xeon).", "Together these used 31 vCPU-minutes."]}}